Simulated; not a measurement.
{"formula": "Ba6Te5", "space_group": "C2/m", "property": "band gap", "method": {"name": "HSE06, without phonons or spin–orbit coupling", "program": "dft", "known_error": "In our tests HSE06 left no gap in two magnets that are measured to have one of about 1 eV or more."}, "notes": ["The calculation keeps the crystal's symmetry, so it could miss a gap that needs orbitals or charges to order, or atoms to pair."], "caution": "Some of these results are doubtful; see the notes after them.", "structure": {"cell": {"a": 8.535, "b": 14.782, "c": 8.534, "beta": 109.45}, "sites": [["Ba", "4i", 0.2459, 0, 0.7529], ["Ba", "8j", 0.2462, 0.1692, 0.247], ["Te", "2a", 0, 0, 0], ["Te", "4g", 0, 0.3342, 0], ["Te", "4h", 0, 0.1669, 0.5]], "relaxed_in": "r²SCAN+rVV10", "starting_structure": "a calculated one from the Alexandria database"}, "values": {"band_gap_eV": 0.0}, "ground_state": {"method": "r²SCAN+rVV10", "program": "dft", "energy_above_hull_meV_per_atom": 42, "band_gap_eV": 0.0, "band_gap_with_spin_orbit_eV": 0.0, "magnetic_order": "ferromagnetic", "kind_of_order_is_decided_in_this_method": false}, "notes_on_the_results": {"notes": ["Neither spin has a gap at the Fermi level in HSE06.", "HSE06's run for the gap ends with other moments than the ground state's: the net moment per formula unit goes from 0.88 to 0.17 μB.", "The remaining notes are on the crystal's structure and ground state.", "The magnetic order is undecided, since no order with opposed spins was tried. DFT often gives a metal weak moments that the real one lacks, so this one's may not be real."]}, "run_times": {"this_property": ["HSE06 single point with band energies (11 atoms, 36 k-points, bands at 8 k-points, spin-polarised): 73 s on 32 vCPUs (AMD EPYC)."]}}